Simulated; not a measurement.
{"formula": "La2GeSe", "space_group": "Pmmn", "property": "orbital make-up of the electronic states", "method": {"name": "r²SCAN+rVV10, with Löwdin's projections of the states", "program": "our DFT code", "known_error": "In our tests on 61 crystals, our DFT code and VASP agreed within 0.05 eV on a centre and 1 point on a share nine times in ten, but another choice of orbitals often changes a share by 10 to 60% of itself, and typically moves a centre by 0.1 eV, or by 0.3 for an early metal's d and 0.7 for a metal's p."}, "notes": ["Our DFT code projects the states on free atoms' orbitals, made orthogonal by Löwdin's method, and our own script averages over energy, so counts and shares are approximate.", "A shell's centre is the mean energy of the middle 80% of its filled states, over all its element's atoms, and its marks are the means around their 10% and 90% points. Its count includes its share of the bonds, so a formally empty shell has one too.", "Energies are from the Fermi level, and states are counted down to −12 eV, or −17 for La 5d, Ge 4s, Ge 4p and Se 4p. A shell may have gaps between its marks, so its centre is a mean and needn't be a level. Weight in a distant band can pull a mark far out, and the centre too.", "Densities of states are of both spins, and are converged to about 5%, except beside narrow peaks and in dips. Those at the Fermi level are averaged over about 0.1 eV, so beside a steep edge they take in its tail.", "The rest of the states lies in shells that aren't named, such as most elements' outer s, or in no orbital, as between the atoms. Most metals' empty p shells aren't projected on, so their neighbours' counts and shares take in part of that weight.", "The d shell of La is wide enough to take in part of the neighbours' states, so its weight in the filled states and at the Fermi level can be too high.", "The f shell of La is empty in the free atom, so its count is mixed in from other states, and its weight in the filled states and at the Fermi level depends much on the projection.", "These states are calculated without spin–orbit coupling, which would split Se 4p."], "caution": "The crystal's structure or ground state is in some doubt; see the notes after the results.", "structure": {"origin_choice": 2, "cell": {"a": 4.384, "b": 6.159, "c": 8.783}, "sites": [["La", "2a", 0.25, 0.25, 0.1189], ["La", "2a", 0.25, 0.25, 0.6325], ["Ge", "2b", 0.25, 0.75, 0.1318], ["Se", "2b", 0.25, 0.75, 0.6219]], "relaxed_in": "r²SCAN+rVV10", "starting_structure": "a calculated one from the Alexandria database"}, "values": {"filled_shells": {"La 5d": {"electrons_per_atom": 2.0, "centre_eV": null, "lower_mark_eV": null, "upper_mark_eV": -0.4}, "La 4f": {"electrons_per_atom": 0.1, "centre_eV": -1.41, "lower_mark_eV": -4.1, "upper_mark_eV": -0.2}, "Ge 4s": {"electrons_per_atom": 1.4, "centre_eV": -7.11, "lower_mark_eV": -7.4, "upper_mark_eV": -6.5}, "Ge 4p": {"electrons_per_atom": 3.1, "centre_eV": -0.84, "lower_mark_eV": -2.5, "upper_mark_eV": -0.3}, "Se 4p": {"electrons_per_atom": 4.6, "centre_eV": -3.51, "lower_mark_eV": -4.1, "upper_mark_eV": -2.8}}, "states_at_the_fermi_level_per_eV_per_atom": 0.15, "mean_states_per_eV_per_atom_in_ranges_from_the_fermi_level": {"−1.5 to 0 eV": 0.91, "−0.3 to 0 eV": 0.45, "0 to 0.3 eV": 0.11, "0 to 1.5 eV": 0.35}, "shares_at_the_fermi_level_percent": {"La 5d": 42, "Ge 4p": 41, "La 4f": 9, "Se 4p": 4, "the rest": 3}, "states_at_the_fermi_level_per_eV_per_atom_of_its_element": {"La 5d": 0.12, "La 4f": 0.027, "Ge 4s": 0.001, "Ge 4p": 0.25, "Se 4p": 0.025}}, "ground_state": {"method": "r²SCAN+rVV10", "program": "our DFT code", "energy_above_hull_meV_per_atom": 11, "magnetic_order": "none"}, "notes_on_the_results": {"notes": ["Part of La 5d lies far down, among the s bands, which pull its lower mark down to −7.5 eV, and can pull its centre too, which comes out at −2.12 eV, so neither is given as a value.", "Within 1.5 eV of the Fermi level the density of states, per eV and atom and averaged over about 0.1 eV, is highest (1.66) at −0.75 eV. It stays above half of that from −1.03 to −0.28 eV. Within 1.5 eV of the Fermi level it is lowest (0.097) at +0.05 eV.", "The remaining notes are on the crystal's structure and ground state.", "Another structure of this formula, one from Alexandria in space group C2/c, lies 10 meV per atom below the crystal.", "The ground state's bands, in r²SCAN+rVV10, touch or overlap only slightly, and that functional can close a real gap."]}, "run_times": {"this_property": ["Our DFT code, r²SCAN+rVV10 single point with density of states (8 atoms, 192 k-points, 1,320-point k-mesh for the density of states): 23 s on 16 vCPUs (AMD EPYC)."]}}